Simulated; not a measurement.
{"formula": "InB4O7", "space_group": "Pmn2_1", "property": "electronic permittivity and Born charges", "method": {"name": "HSE06 perturbation theory, with the ions held, on the structure from r²SCAN, in its magnetic order", "program": "dft", "known_error": "In our tests of HSE06 on 15 magnetic insulators, beside four in which it gave no value or didn't finish, the electronic permittivity was typically 6% from the measured one, and no crystal's mean error was much over 10%, except in two compounds of Eu, whose values were 20 and 51% too high."}, "notes": ["The indices and the reflectance, at normal incidence, hold well below the gap and above the vibrations, and the polarisability is by Clausius and Mossotti's relation. A single permittivity is a mean over directions, and the single index and the reflectance follow from the mean electronic permittivity. The principal indices are listed lowest first, and the birefringence is their spread.", "Tensors have x along a and y in the plane of a and b, and a Born tensor is that of the atom at its site's listed position, with a row for each direction of the field. An element's sites are numbered in the structure's order.", "The structure's stability wasn't tested in HSE06.", "The remaining notes are on the crystal's structure and ground state.", "r²SCAN can choose the wrong magnetic order, or give one to a crystal that really has none."], "caution": "Some of these results are doubtful; see the notes after them.", "values": {"electronic_permittivity": 3.86, "refractive_index": 1.96, "principal_refractive_indices": [1.946, 1.954, 1.992], "birefringence": 0.047, "reflectance_below_the_gap": 0.106, "electronic_polarisability_Å3_per_formula_unit": 11.8, "electronic_permittivity_tensor": [[3.79, 0, 0], [0, 3.97, 0], [0, 0, 3.82]], "born_charges_e": [{"site": "In", "mean": 3.22, "tensor": [[3.15, 0, 0], [0, 3.4, 0.27], [0, 0.29, 3.1]]}, {"site": "B1", "mean": 2.64, "tensor": [[2.45, 0.15, 0], [-0.07, 2.83, 0.2], [0.07, 0.09, 2.65]]}, {"site": "B2", "mean": 2.58, "tensor": [[3.03, -0.17, -0.07], [-0.18, 2.21, 0.05], [-0.12, 0.08, 2.49]]}, {"site": "O1", "mean": -1.91, "tensor": [[-2.4, 0, 0], [0, -1.76, 0.39], [0, 0.4, -1.57]]}, {"site": "O2", "mean": -1.96, "tensor": [[-2.02, -0.04, -0.3], [-0.07, -1.67, -0.45], [-0.21, -0.42, -2.19]]}, {"site": "O3", "mean": -2.04, "tensor": [[-2.14, 0.31, -0.36], [0.37, -2.37, -0.33], [-0.36, -0.26, -1.6]]}, {"site": "O4", "mean": -1.88, "tensor": [[-1.7, -0.38, 0.32], [-0.38, -1.82, -0.15], [0.3, -0.12, -2.12]]}]}, "structure": {"cell": {"a": 10.82, "b": 4.431, "c": 4.216}, "sites": [["In", "2a", 0, 0.1582, 0], ["B", "4b", 0.122, 0.6712, 0.4372], ["B", "4b", 0.2487, 0.825, 0.9085], ["O", "2a", 0, 0.767, 0.3272], ["O", "4b", 0.1364, 0.7303, 0.7692], ["O", "4b", 0.1426, 0.357, 0.3552], ["O", "4b", 0.2199, 0.8688, 0.2636]], "relaxed_in": "r²SCAN", "starting_structure": "a calculated one from the Alexandria database"}, "ground_state": {"method": "r²SCAN", "program": "dft", "energy_above_hull_meV_per_atom": 76, "magnetic_order": "antiferromagnetic"}, "notes_on_the_results": {"notes": ["Where the gap without exact exchange is narrow or closed, as it is here, HSE06's electronic permittivity can be far off.", "The remaining notes are on the crystal's structure and ground state.", "Where a spin is spread over several atoms, as here, the gap in r²SCAN was typically about half of HSE06's in our tests."]}, "run_times": {"this_property": ["HSE06 single point (48 atoms, 24 k-points, spin-polarised): 61 s on 16 vCPUs (AMD EPYC).", "HSE06 DFPT permittivity and Born charges with their ground state (48 atoms, 24 k-points, further k-points of its own for the field's response, spin-polarised): 23 min on 32 vCPUs (Intel Xeon).", "Together these used 12 vCPU-hours."]}}